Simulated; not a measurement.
{"formula": "Ti2Ni3CuAl2", "space_group": "P3m1", "property": "optical response and colour of a metal", "method": {"name": "r²SCAN", "program": "dft", "known_error": "In our tests on 21 metals, its reflectance near 633 nm missed the measured one by 4 percentage points in the median, but by 19 to 28 in copper, TiN and AuAl₂, and in an earlier test by 38 in VN."}, "notes": ["The spectrum is that of independent particles, without local fields or spin–orbit coupling. The free electrons' damping isn't calculated, but taken as 0.1 eV. The transitions between bands are smeared by 0.1 eV, and their lifetimes, which would smooth peaks and dips, are left out.", "A reflectance is a flat surface's at normal incidence, and the colour is that of its mirror reflection in daylight. They and ε are means over polarisations. The film is free-standing and has that mean ε, and the sunlight is AM1.5G. The sphere is far smaller than the wavelength, and a value for a range is a mean over photon energy.", "The lowest plasmon is taken as the first energy at which ε₁ rises through zero with an ε₂ under 2, or under 5 if that zero is sharp. The strongest peak of energy loss can lie far higher. Over 8 eV ε₁ often grazes zero, so the plasmon can be many eV wide, and another zero could have counted. Its energy hasn't been tested against measurement."], "structure": {"cell": {"a": 4.02, "c": 7.579}, "sites": [["Ti", "1a", 0, 0, 0], ["Ti", "1b", "1/3", "2/3", 0.4851], ["Ni", "1a", 0, 0, 0.3282], ["Ni", "1a", 0, 0, 0.661], ["Ni", "1b", "1/3", "2/3", 0.153], ["Cu", "1b", "1/3", "2/3", 0.8272], ["Al", "1c", "2/3", "1/3", 0.2441], ["Al", "1c", "2/3", "1/3", 0.7225]], "relaxed_in": "r²SCAN", "starting_structure": "a calculated one from the Open Quantum Materials Database"}, "values": {"unscreened_plasma_energy_of_free_electrons_eV": 3.04, "least_unscreened_plasma_energy_over_polarisations_eV": 1.8, "polarisation_of_plasmon_and_onset": "across c", "lowest_plasmon_eV": 15.54, "interband_onset_eV": null, "reflectance_percent": {"450 nm": 53, "550 nm": 55, "633 nm": 56, "650 nm": 55}, "permittivity_at_633_nm": {"ε1": 10, "ε2": 30}, "interband_ε2": {"0.5 eV": 24, "0.75 eV": 36, "1 eV": 32, "1.25 eV": 16, "1.5 eV": 13, "2 eV": 29, "3 eV": 19, "5 eV": 6.3}, "colour_CIELAB": {"L*": 79, "a*": 0, "b*": 2, "C*": 2}, "sunlight_absorbed_by_an_opaque_piece_percent": 47, "daylight_through_a_10_nm_film_percent": 17, "width_of_hyperbolic_range_eV": 0.0, "absorption_of_a_small_sphere_in_water_um2_per_um3": {"400 to 700 nm": 11, "700 to 1350 nm": 4.6}, "mean_interband_ε2_from_800_to_2500_nm": 25}, "ground_state": {"method": "r²SCAN", "program": "dft", "energy_above_hull_meV_per_atom": 61, "magnetic_order": "none"}, "notes_on_the_results": {"notes": ["The free electrons' plasma energy is 3.04 eV (3.5 across c and 1.8 along c). The plasmon is given for light polarised across c, where the crystal conducts best. That polarisation's ε₁ first rises through zero at 0.57 eV, but with an ε₂ of 31 that is too damped to count as a plasmon. The lowest zero that is sharp, or has little loss, is the plasmon at 15.54 eV.", "Up to 8 eV, the mean ε₂ of the transitions between bands has local peaks of 40 at 0.8 eV, 30 at 2.0 eV and 8.1 at 6.0 eV. For light polarised across c, the ε₂ of the transitions between bands is already over 1 at 0.3 eV, the lowest energy that is looked at, so no onset is given. A clear window, in which it stays under 1 just above the plasmon, is looked for only where the plasmon lies under 5 eV.", "Between 0.5 and 5 eV, a small sphere of it in water absorbs with its most prominent peak at 1.28 eV, where its cross-section for each volume is 7.0 μm² per μm³ and ε is 2.3 + 14i for the polarisation that absorbs most. By 5 eV that cross-section has risen further, to 79. The sphere's plasmon needs ε₁ near −3.5 and a small ε₂.", "From 5.47 eV to 6.02 eV, ε₁ is negative for one polarisation and positive for another, and that is the widest of several such stretches. But to count as hyperbolic it has to be larger in size than ε₂ in both, and no such range is 0.05 eV wide. Within that stretch it comes nearest at 5.84 eV, where ε is −0.84 + 7.2i across c and 1.3 + 8.2i along c."]}, "run_times": {"this_property": ["r²SCAN single point with independent-particle optics (8 atoms, 726 k-points, 111 bands, k·p interpolation between the k-points): 1.7 min on 4 vCPUs (AMD EPYC)."]}}